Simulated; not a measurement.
{"formula": "NiAuIn2", "space_group": "P-3m1", "property": "plasma frequency and Fermi velocity", "method": {"name": "r²SCAN", "program": "The DFT code and BoltzTraP2 26.3.1", "known_error": "In our tests on 28 metals, its plasma frequencies missed the measured ones by 13% in the median and were mostly too high, most of all in the magnets Fe and FeSn, at 1.7 and 2.6 times the measured."}, "notes": ["BoltzTraP2 interpolated the bands from 306 irreducible k-points. The sums over the Fermi surface are at 300 K, without spin–orbit coupling. The plasma frequency is Drude's, unscreened. All electrons are taken to have one mean free path λ, which isn't calculated. Correlations that make electrons heavier are left out."], "structure": {"cell": {"a": 4.176, "c": 5.209}, "sites": [["Ni", "1a", 0, 0, 0], ["Au", "1b", 0, 0, 0.5], ["In", "2d", "1/3", "2/3", 0.21]], "relaxed_in": "r²SCAN", "starting_structure": "a calculated one, made by putting other elements into a structure from the Materials Project or the Crystallography Open Database and relaxing it with the learned potential PET-OMat"}, "values": {"plasma_frequency_eV": 7.06, "rms_fermi_velocity_1e5_m_per_s": 9.75, "resistivity_times_mean_free_path_1e-16_ohm_m2": 9.85, "lowest_plasma_frequency_eV": 5.44, "highest_plasma_frequency_eV": 7.74, "resistivity_times_mean_free_path_along_best_axis_1e-16_ohm_m2": 8.33, "resistivity_times_mean_free_path_along_worst_axis_1e-16_ohm_m2": 15.5}, "ground_state": {"method": "r²SCAN", "program": "dft", "energy_above_hull_meV_per_atom": 31, "magnetic_order": "none"}, "notes_on_the_results": {"notes": ["The plasma frequency is 7.74 eV in the ab plane and 5.44 along c, with a root mean square of 7.06. On their own k-mesh, these sums have 0.39 states per eV and atom at the Fermi level.", "The resistivity times λ is 8.33 × 10⁻¹⁶ Ω m² in the ab plane and 15.5 along c, with a harmonic mean of 9.85."]}, "run_times": {"this_property": ["r²SCAN single point with band energies, 3 runs (4 atoms, 800 k-points): from 13 s (bands at 101 k-points) to 15 s (bands at 320 k-points) on 4 vCPUs (AMD EPYC), summing to 41 s.", "BoltzTraP2, band interpolation and Boltzmann transport, 2 runs (4 atoms, 4 bands): 11 s (101 irreducible k-points) and 13 s (306 irreducible k-points) on 4 vCPUs (Intel Xeon).", "Together these used 4.3 vCPU-minutes."]}}